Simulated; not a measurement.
{"material": "amorphous SiO₂/largely crystalline HfO₂ with an oxide layer of 50% U and 50% Zr", "family": "dipole layers between amorphous silica and largely crystalline hafnia", "design": {"dopant": "U", "codopant": "Zr", "share": 50}, "added_cations_1e14_per_cm2": {"U": 3.63, "Zr": 3.63}, "method": "Learned potentials made this structure. NEP89 quenched the two films, and PET-MAD relaxed them, and then, with every mass set to 25 u, melted the middle of the stack at 5000 K, held it at 3200 K for 4.5 ps, cooled it to 1400 K in 9 ps and then to 100 K, and relaxed it. r²SCAN at 500 eV (PAW, Γ point, dipole correction) then relaxed it for up to 12 steps, towards 0.12 eV/Å. Atoms tagged 0 stayed where the potentials put them, and those tagged 2 moved as one body. The undoped stacks' and crystalline oxides' values were calculated beforehand in the DFT code, with the same PAW files. A threshold shift is the vacuum step of a blank, which is the same stack with a layer of HfO₂, less this stack's.", "check_against_measurements": "This method missed its check: for six elements, differences between mean shifts were 0.32 V off, where 0.25 was allowed and predicting no change gives 0.44. That supports a large change's direction, and not its size. The other quantities are unchecked. No measured shift was compared for U. No measured shift was compared for Zr.", "limits": "There is no silicon channel, gate metal or fixed charge, and the layer was put at the interface by hand. The potentials have no explicit long-range electrostatics. PET-MAD's energies favour large dipoles more than r²SCAN's do, so it probably exaggerates differences between layers. The slab's free faces can set its gap. The melt's height is fixed by an assumed volume for each oxide, which the added thickness mostly repeats.", "note": "This is one small glass. Its step scatters from glass to glass by 0.6 to 1.2 V, depending on the layer, so only the mean of many is a prediction. A state's shares are as the DFT code divides it among the atoms, and another division would give other shares.", "zero_of_the_shifts": "The blank only adds HfO₂ to HfO₂, which should shift nothing, yet its vacuum step lies 0.26 ± 0.05 V from that of the stack with no layer, for an unknown cause. So the zero of these shifts is unsure by about that much, and those from the blank were mostly more negative than the measured ones. This layer's mean shift is negative from the blank and positive from the stack with no layer, so the calculation doesn't show which way it moves a threshold.", "threshold_shift_of_all_cells_V": {"mean": -0.184, "standard_error": 0.067, "cells": 123, "mean_from_the_stack_with_no_layer": 0.084}, "r2SCAN": {"vacuum_step_hafnia_less_silica_eV": -0.976, "slab_gap_eV": 1.441, "highest_filled_state_shares": {"O": 0.96, "Si": 0.0, "Hf": 0.04, "Zr": 0.0, "U": 0.0}, "lowest_empty_state_shares": {"O": 0.09, "Si": 0.0, "Hf": 0.0, "Zr": 0.0, "U": 0.91}, "threshold_shift_V": -0.544, "largest_force_left_eV_per_angstrom": 0.063, "dopants": {"U": {"effective_coordination_number": 4.08, "oxygen_bond_angstrom": 1.99, "share_of_its_oxygens_on_Si": 0.06, "share_of_its_oxygens_on_Hf": 0.61}, "Zr": {"effective_coordination_number": 5.42, "oxygen_bond_angstrom": 2.102, "share_of_its_oxygens_on_Si": 0.4, "share_of_its_oxygens_on_Hf": 0.35}}, "Si_O_Si_bridges": 42, "oxygens_on_one_Si": 12, "O_O_bonds": 0}, "structure_from_the_learned_potentials": {"cell_angstrom": [10.5, 10.5, 30.0], "elements": "O Si O Si O O O Si O O Si Si O O Si Si O Si O Si O O O O O O Si O O Si Si O Si O O O O O O O O O Si O Si Si Si Si O O O O O O O O Si Si O O O O Si Si O O Si O O O O Si O O Hf O Hf O O O O O O O Hf Hf O Hf O O O O O O O O O O O Hf O Hf O O O Hf Hf O Hf O Hf O O O O Hf O O O O O Hf Hf Hf O Hf O Hf O O O O O Hf Hf O Hf Hf Hf O Hf O Hf O Zr O O Zr O Zr U O O O O U O U O O Zr O U O O O O O O O O O", "tags": "1001101011100111000101100011100111001000000110010111100010001011001111101211211111111112221221112222222121112221222121212221111122212112222111221111111111111111111111111111", "positions_angstrom": [[5.989, 5.846, 15.401], [8.084, 5.656, 6.727], [2.458, 1.23, 7.923], [5.239, 0.646, 13.018], [3.991, 6.21, 10.094], [4.621, 7.228, 5.632], [2.971, 2.853, 9.906], [8.967, 0.831, 7.311], [3.025, 3.254, 18.938], [7.532, 9.89, 10.726], [4.366, 2.524, 10.796], [7.81, 8.662, 6.928], [7.625, 8.585, 8.561], [8.533, 7.378, 10.706], [3.032, 6.701, 11.326], [6.571, 9.168, 9.654], [8.011, 5.58, 8.355], [2.859, 3.557, 5.894], [8.404, 7.239, 6.4], [8.636, 8.881, 11.404], [5.014, 1.647, 7.37], [3.332, 4.598, 14.734], [10.228, 4.861, 12.846], [6.356, 9.006, 6.296], [0.539, 3.223, 8.091], [4.599, 8.04, 8.095], [7.252, 2.712, 13.709], [8.903, 4.844, 10.547], [8.5, 6.998, 14.658], [5.016, 5.669, 6.046], [3.93, 6.607, 8.522], [5.557, 9.532, 12.886], [1.201, 7.399, 9.299], [4.763, 3.703, 11.867], [9.648, 1.973, 6.362], [4.716, 5.544, 7.624], [1.071, 0.98, 10.528], [10.43, 6.488, 9.079], [6.643, 5.344, 5.962], [5.637, 10.237, 8.885], [2.336, 6.854, 8.279], [2.965, 3.714, 7.505], [6.07, 1.26, 8.517], [7.761, 3.858, 12.673], [5.189, 8.162, 12.101], [10.417, 3.417, 6.573], [4.815, 8.59, 6.566], [0.591, 1.745, 11.922], [9.85, 0.458, 8.606], [10.012, 9.56, 10.999], [4.147, 5.248, 17.34], [4.698, 0.864, 14.513], [1.559, 7.029, 10.833], [3.967, 4.629, 5.299], [7.546, 1.38, 7.869], [0.984, 8.976, 9.171], [4.166, 1.042, 16.047], [3.644, 0.997, 6.781], [3.87, 9.921, 6.351], [9.304, 4.615, 6.342], [6.681, 1.402, 12.929], [1.226, 3.705, 5.59], [8.926, 6.155, 9.642], [9.188, 4.064, 11.906], [8.76, 9.914, 6.523], [3.258, 1.998, 5.534], [0.246, 10.287, 9.776], [5.351, 8.499, 15.66], [5.776, 8.12, 10.587], [1.656, 2.796, 12.574], [5.648, 2.224, 9.777], [2.073, 2.758, 8.458], [1.418, 0.197, 20.897], [3.204, 8.997, 22.879], [5.052, 7.266, 19.259], [1.157, 6.561, 14.641], [1.452, 7.883, 23.165], [1.442, 5.436, 20.231], [10.214, 3.133, 19.074], [0.767, 3.917, 15.462], [10.222, 1.005, 15.879], [6.686, 8.632, 19.158], [7.72, 9.761, 15.417], [8.498, 2.126, 14.566], [1.484, 7.102, 19.047], [3.139, 9.623, 20.626], [4.851, 0.17, 20.682], [10.203, 10.47, 24.268], [8.451, 4.067, 24.694], [4.95, 4.067, 24.701], [1.314, 2.21, 17.348], [8.454, 1.262, 24.643], [1.454, 9.321, 24.691], [4.99, 8.235, 21.052], [8.411, 4.445, 16.512], [9.027, 7.418, 17.177], [10.202, 8.997, 22.878], [8.451, 9.319, 24.693], [4.952, 6.51, 24.644], [3.204, 5.217, 24.27], [10.199, 1.22, 22.683], [3.204, 10.466, 24.27], [1.449, 6.511, 24.636], [8.353, 1.985, 17.497], [1.448, 1.263, 24.64], [10.302, 9.505, 20.7], [10.174, 4.358, 20.711], [8.636, 0.119, 20.821], [6.702, 10.468, 24.27], [3.205, 3.747, 22.879], [8.45, 2.632, 23.168], [8.922, 5.571, 19.885], [6.698, 3.748, 22.88], [3.204, 1.22, 22.688], [4.953, 9.318, 24.697], [1.455, 1.807, 19.404], [6.697, 6.471, 22.688], [1.448, 3.003, 21.081], [6.7, 8.999, 22.878], [1.537, 8.172, 21.02], [10.202, 6.47, 22.683], [8.451, 7.883, 23.167], [6.701, 5.216, 24.272], [3.264, 4.273, 20.713], [1.235, 8.355, 17.306], [4.852, 1.636, 19.171], [3.852, 2.637, 16.268], [8.296, 7.254, 19.19], [1.455, 4.069, 24.693], [3.203, 6.47, 22.686], [4.956, 1.261, 24.646], [8.652, 2.941, 21.057], [8.454, 6.508, 24.637], [9.267, 0.024, 14.293], [8.665, 1.672, 19.519], [10.203, 3.745, 22.878], [4.952, 7.88, 23.169], [1.454, 2.632, 23.166], [10.203, 5.217, 24.267], [3.007, 0.541, 19.04], [6.707, 9.83, 20.785], [8.374, 8.182, 21.058], [4.951, 2.63, 23.17], [6.701, 1.222, 22.686], [1.554, 4.516, 13.558], [5.099, 0.752, 17.32], [6.608, 6.274, 18.256], [1.065, 10.317, 16.814], [2.788, 0.167, 16.06], [2.556, 3.983, 16.849], [10.486, 7.099, 15.968], [10.406, 0.392, 18.871], [4.45, 5.684, 20.142], [6.77, 1.052, 19.526], [3.591, 8.085, 11.945], [6.048, 4.604, 16.882], [4.297, 1.168, 11.783], [6.928, 7.983, 14.987], [1.189, 5.76, 17.478], [3.255, 8.18, 19.042], [4.877, 4.893, 13.494], [0.005, 9.182, 15.272], [9.698, 2.925, 16.49], [5.974, 3.344, 18.266], [0.13, 0.696, 13.041], [4.669, 2.852, 20.954], [10.208, 8.056, 19.304], [3.003, 5.579, 12.469], [5.665, 6.883, 13.002], [6.071, 3.467, 14.542], [9.78, 2.617, 11.489], [8.476, 9.031, 13.0]]}, "structure_after_r2SCAN": {"cell_angstrom": [10.5, 10.5, 30.0], "elements": "O Si O Si O O O Si O O Si Si O O Si Si O Si O Si O O O O O O Si O O Si Si O Si O O O O O O O O O Si O Si Si Si Si O O O O O O O O Si Si O O O O Si Si O O Si O O O O Si O O Hf O Hf O O O O O O O Hf Hf O Hf O O O O O O O O O O O Hf O Hf O O O Hf Hf O Hf O Hf O O O O Hf O O O O O Hf Hf Hf O Hf O Hf O O O O O Hf Hf O Hf Hf Hf O Hf O Hf O Zr O O Zr O Zr U O O O O U O U O O Zr O U O O O O O O O O O", "tags": "1001101011100111000101100011100111001000000110010111100010001011001111101211211111111112221221112222222121112221222121212221111122212112222111221111111111111111111111111111", "positions_angstrom": [[5.986, 5.587, 15.323], [8.084, 5.656, 6.727], [2.458, 1.23, 7.923], [5.264, 0.503, 12.874], [3.971, 6.147, 10.079], [4.621, 7.228, 5.632], [2.948, 2.826, 9.906], [8.967, 0.831, 7.311], [2.99, 2.898, 18.777], [7.482, 9.804, 10.747], [4.348, 2.442, 10.757], [7.81, 8.662, 6.928], [7.625, 8.585, 8.561], [8.496, 7.274, 10.69], [3.015, 6.61, 11.322], [6.537, 9.13, 9.635], [8.011, 5.58, 8.355], [2.859, 3.557, 5.894], [8.404, 7.239, 6.4], [8.598, 8.774, 11.358], [5.014, 1.647, 7.37], [3.343, 4.396, 14.7], [10.265, 4.726, 12.788], [6.356, 9.006, 6.296], [0.539, 3.223, 8.091], [4.599, 8.04, 8.095], [7.278, 2.542, 13.603], [8.972, 4.739, 10.491], [8.616, 6.701, 14.473], [5.016, 5.669, 6.046], [3.93, 6.607, 8.522], [5.596, 9.403, 12.785], [1.203, 7.396, 9.301], [4.755, 3.583, 11.856], [9.648, 1.973, 6.362], [4.716, 5.544, 7.624], [1.097, 0.878, 10.54], [10.43, 6.488, 9.079], [6.643, 5.344, 5.962], [5.637, 10.237, 8.885], [2.336, 6.854, 8.279], [2.965, 3.714, 7.505], [6.07, 1.26, 8.517], [7.796, 3.726, 12.618], [5.209, 8.028, 12.044], [10.417, 3.417, 6.573], [4.815, 8.59, 6.566], [0.601, 1.609, 11.929], [9.85, 0.458, 8.606], [9.946, 9.502, 10.956], [4.156, 4.979, 17.296], [4.708, 0.718, 14.357], [1.557, 6.998, 10.832], [3.967, 4.629, 5.299], [7.546, 1.38, 7.869], [0.984, 8.976, 9.171], [4.179, 0.794, 15.883], [3.644, 0.997, 6.781], [3.87, 9.921, 6.351], [9.304, 4.615, 6.342], [6.706, 1.262, 12.786], [1.226, 3.705, 5.59], [8.945, 6.086, 9.631], [9.217, 3.941, 11.848], [8.76, 9.914, 6.523], [3.258, 1.998, 5.534], [0.217, 10.252, 9.768], [5.447, 8.215, 15.5], [5.751, 8.025, 10.512], [1.691, 2.633, 12.566], [5.652, 2.225, 9.763], [2.073, 2.758, 8.458], [1.422, -0.242, 20.697], [3.192, 8.472, 22.683], [5.027, 6.784, 19.071], [1.227, 6.375, 14.554], [1.44, 7.358, 22.969], [1.44, 5.004, 20.048], [10.21, 2.745, 18.864], [0.742, 3.652, 15.378], [10.129, 0.687, 15.869], [6.656, 8.166, 18.968], [7.769, 9.466, 15.375], [8.51, 1.921, 14.473], [1.472, 6.704, 18.915], [3.148, 9.188, 20.456], [4.851, -0.276, 20.48], [10.19, 9.945, 24.071], [8.439, 3.542, 24.498], [4.938, 3.542, 24.505], [1.342, 1.863, 17.164], [8.442, 0.736, 24.446], [1.442, 8.796, 24.495], [4.971, 7.779, 20.861], [8.369, 4.144, 16.38], [8.932, 7.179, 16.964], [10.189, 8.472, 22.682], [8.439, 8.794, 24.497], [4.94, 5.985, 24.448], [3.191, 4.692, 24.074], [10.187, 0.695, 22.487], [3.192, 9.941, 24.074], [1.437, 5.986, 24.44], [8.305, 1.721, 17.35], [1.436, 0.738, 24.444], [10.301, 9.086, 20.552], [10.164, 3.935, 20.547], [8.618, -0.342, 20.616], [6.69, 9.943, 24.074], [3.192, 3.222, 22.683], [8.438, 2.107, 22.972], [8.96, 5.151, 19.659], [6.686, 3.223, 22.684], [3.192, 0.695, 22.492], [4.94, 8.793, 24.501], [1.466, 1.411, 19.233], [6.685, 5.946, 22.492], [1.421, 2.564, 20.904], [6.688, 8.474, 22.682], [1.53, 7.727, 20.845], [10.19, 5.944, 22.487], [8.439, 7.358, 22.971], [6.688, 4.691, 24.076], [3.256, 3.867, 20.581], [1.212, 8.054, 17.17], [4.868, 1.22, 19.004], [3.914, 2.397, 16.172], [8.304, 6.842, 18.998], [1.443, 3.544, 24.497], [3.191, 5.945, 22.49], [4.943, 0.736, 24.45], [8.654, 2.487, 20.858], [8.441, 5.983, 24.441], [9.25, -0.189, 14.221], [8.65, 1.23, 19.334], [10.191, 3.22, 22.682], [4.94, 7.355, 22.972], [1.442, 2.106, 22.97], [10.191, 4.692, 24.07], [3.005, 0.136, 18.841], [6.692, 9.356, 20.609], [8.352, 7.713, 20.868], [4.939, 2.105, 22.974], [6.688, 0.697, 22.49], [1.566, 4.355, 13.516], [5.117, 0.426, 17.123], [6.635, 5.803, 18.091], [1.106, 10.042, 16.666], [2.8, -0.081, 15.848], [2.557, 3.69, 16.756], [10.489, 6.867, 15.832], [10.408, 0.028, 18.691], [4.496, 5.232, 20.042], [6.77, 0.594, 19.327], [3.608, 7.957, 11.977], [6.029, 4.233, 16.743], [4.296, 1.044, 11.672], [7.029, 7.678, 14.883], [1.138, 5.442, 17.306], [3.247, 7.737, 18.868], [4.874, 4.76, 13.453], [0.051, 8.915, 15.119], [9.703, 2.654, 16.425], [5.953, 2.995, 18.139], [0.141, 0.549, 13.036], [4.638, 2.399, 20.76], [10.203, 7.655, 19.134], [2.996, 5.452, 12.435], [5.716, 6.732, 12.918], [6.082, 3.257, 14.45], [9.796, 2.478, 11.473], [8.454, 8.843, 12.96]]}, "run_times": ["melt and quench of 2 cells with the learned potential PET-MAD, 64 runs (172 atoms): 4,223 to 6,069 s each on 4 vCPUs (AMD EPYC).", "r²SCAN relaxation, 127 runs (172 atoms): 439 to 5,403 s each on 16 vCPUs (AMD EPYC, Intel Xeon).", "HSE06 single point, 4 runs (172 atoms): 706 to 1,193 s each on 16 vCPUs (AMD EPYC, Intel Xeon)."]}